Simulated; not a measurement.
{"formula": "Si", "space_group": "Fd-3m", "property": "the optical frequencies, with the atoms that move in each", "method": {"name": "lattice dynamics at Γ, starting from the crystal as relaxed in revTPSS", "program": "VASP 6.6.1", "run_in": "revTPSS", "as_run": ["VASP calculated the vibrations at Γ from displacements in revTPSS, for the relaxed crystal."], "in_general": "The harmonic frequencies at the zone centre of the primitive cell are calculated in the ground state's own method and magnetic order, for a metal or an insulator. They leave out the longitudinal shift, anharmonicity and the rest of the zone, so they can't show that a crystal is stable. Against 15 or more crystals' measurements, r²SCAN's and HSE06's highest frequency was typically 2 or 3% off, more if soft. Our DFT code gives the force constants, or VASP the forces on displaced atoms, from which our own scripts take them. The scripts impose the crystal's symmetry and the acoustic sum rule, and find the modes."}, "notes": ["VASP calculated the vibrations at Γ from displacements in revTPSS, for the relaxed crystal."], "structure": {"origin_choice": 2, "cell": {"a": 5.44}, "sites": [["Si", "8a", 0.125, 0.125, 0.125]], "relaxed_in": "revTPSS", "starting_structure": "a measured one from the Crystallography Open Database"}, "values": {"lowest_optical_vibration_at_Γ_in_cm⁻¹": 513, "highest_vibration_at_Γ_without_the_longitudinal_shift_in_cm⁻¹": 513}, "notes_on_the_results": {"notes": ["Optical vibrations at Γ in cm⁻¹: 513 (×3).", "The root mean square of all the frequencies at Γ, with the three acoustic ones as zero, is 363 cm⁻¹."]}, "run_times": {"this_calculation": ["VASP, revTPSS forces in one displaced cell for Γ phonons (2 atoms, 7×7×7 k-mesh): 66 s on 16 vCPUs (AMD EPYC)."]}}